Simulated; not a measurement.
{"film": "amorphous GeO₂", "guest": "Re", "charge": "+1", "method": "Plane-wave PAW DFT in our DFT code, at Γ, in fixed periodic cells with one added atom of the guest. Many starts were proposed by a learned potential, and r²SCAN found every structure here, with a cutoff of 330 eV, coarse grids and a held total spin. Energies are single points at those structures, with a free spin and the program's search for lower electronic states, in r²SCAN, r²SCAN+rVV10 and PBEsol at 570 eV, and in HSE06 and DD-PBE0 at 510 eV. (The cutoffs are smooth, and the program's warnings quote their upper ends, 10% higher.) Another method may prefer another site, spin or path than r²SCAN's. DD-PBE0 is PBE0 with 1/ε∞ of exact exchange, here 0.4. A full shell with a wide gap was tested for a magnetic state only in r²SCAN. There is no spin–orbit coupling, and no thermal or zero-point term. A cell's highest filled and lowest empty Kohn–Sham levels are given where they lie at the guest, shifted for its images, which can put them outside the gap.", "cells": "The film is modelled by 6 periodic cells, with no surface, which were chosen from 11 for a low energy and a wide gap. First the learned potential PET-MAD-S 1.6 quenched them from the melt at a median rate of about 60 K/ps, with springs to keep hot anions from pairing. r²SCAN, in an earlier build of our DFT code, then aged each by keeping whichever of over 100 local disturbances lowered it, and r²SCAN+rVV10 relaxed it to zero stress. This record uses 2 of them.", "check_against_measurements": "This film and charge haven't been checked. In the method's main check, which it missed, singly charged ions' barriers in SiO₂ and As₂Se₃ were about a quarter too low. Six looser comparisons were from 56% too low to 31% too high, and four disputed or doubtful measurements were missed by factors of 2 to 9.", "known_errors": "Cells' barriers scatter by a median 21% of their mean. A missed chain leaves a barrier too high, and a missed site too low. Searched twice as hard from another seed, 11 barriers under 2.8 eV moved by a mean of 7% (37% at worst). Higher ones are usually too high: 11 moved by a mean of 12% (39% at worst), mostly downwards. The RPA, at r²SCAN's structures, differed from 113 full shells' barriers by a mean of 4%, and VASP's r²SCAN from 14 barriers by 1%. In cells four times as large, 9 barriers at charge +1 moved by a mean of 1.4%, and 3 other saddles weren't found again. Real films have rarer and deeper traps, and other defects, than a few small cells do.", "film_alone": {"atoms_in_a_cell": {"Ge": 36, "O": 72}, "density_g_per_cm3": 3.45, "r²SCAN_permittivity_at_Γ_as_a_median_of_three_cells": {"static": 5.12, "optical": 2.5}, "gap_at_Γ_eV": {"r²SCAN": 4.08, "r²SCAN+rVV10": 4.04, "PBEsol": 3.39, "HSE06": 5.33, "DD-PBE0": 7.73}}, "definitions": "A cell's barrier is the highest top on the lowest chain of hops found that takes the guest from its lowest site to a site at least 10 Å away, and counts from the lowest site. The search, in r²SCAN, pulled the guest from the low sites in many directions, ran elastic bands between some of them, converged the saddles that mattered, and relaxed to both sides of each. The other methods were run only at the first site and r²SCAN's one or two highest tops, so they can miss their own highest. It's that atom's own barrier, with no field and no other defect. The charge is the whole cell's, and the barrier has no correction for its images. The film's strain energy is that of its atoms as they stand, with the guest taken away, over the untouched film. Its lasting change compares the last site with the first, each emptied and relaxed. Two of the film's atoms count as bonded up to 0.33 Å over their covalent radii's sum, unless both are Si, Ge, B or P and they share two or more N, O or C neighbours. A bond is listed as broken or made only if their distance also changes by over 0.5 Å, and a metal's contacts with metals, Si or Ge aren't listed.", "this_charge's_mean_energy_over_the_stablest_at_mid-gap_eV": {"r²SCAN": 0.0, "HSE06": 0.0}, "mean_barrier_eV": {"r²SCAN": 4.21, "r²SCAN+rVV10": 4.17, "PBEsol": 3.92, "HSE06": 4.57, "DD-PBE0": 4.99}, "methods_spread_percent_of_r²SCAN's": 25, "methods_agree_on_the_cells'_order": false, "rates": {"about": "log₁₀ of the rate a second of such a move, from each method's mean barrier, with an assumed prefactor of 10¹³ a second, no field, and the film and the charge unchanged. An error of 0.2 eV is 1.5 powers of ten at 400 °C.", "100 °C": {"r²SCAN": -43.9, "r²SCAN+rVV10": -43.3, "PBEsol": -39.9, "HSE06": -48.7, "DD-PBE0": -54.4, "r²SCAN's_slowest_and_fastest_cells": [-46.7, -40.9]}, "400 °C": {"r²SCAN": -18.5, "r²SCAN+rVV10": -18.2, "PBEsol": -16.3, "HSE06": -21.2, "DD-PBE0": -24.4, "r²SCAN's_slowest_and_fastest_cells": [-20.1, -16.9]}}, "by_cell": {"cell 1": {"search": "588 pulls (258 of them drawing together atoms of the film that had lost a bond) and 21 bands met 449 sites and 25 converged saddles, in 31,886 force calls, of which the last 8,129 gained little or nothing.", "barrier_eV": {"r²SCAN": 4.42, "r²SCAN+rVV10": 4.42, "PBEsol": 3.89, "HSE06": 4.85, "DD-PBE0": 5.49}, "r²SCAN": {"lowest_site": {"film's_bonds_changed": {"broken": {"Ge–O": 7}, "made": {"Ge–O": 3}}, "neighbours_Å": "O 1.67, O 1.88, O 1.92, Ge 2.50, O 2.72", "guest's_Bader_charge_e": 1.9, "cell's_moment_μB": 0, "highest_filled_level": {"over_the_film's_valence_edge_eV": 2.02, "share_on_the_guest": 0.66}, "film's_strain_energy_eV": 10.73, "atoms_within_3.6_Å_of_the_guest_xyz": "O 1.40 -0.90 -0.06; O -1.80 -0.02 0.54; O 0.47 1.55 1.03; Ge 0.45 1.33 -2.07; O -0.82 -2.51 -0.63; Ge 1.31 2.89 0.26; Ge -2.44 -1.15 1.75; O -1.00 -1.65 2.59; O 0.83 2.98 -1.42; O 0.39 -1.73 -3.10"}, "highest_top": {"distance_from_the_lowest_site_Å": 3.3, "film's_bonds_changed_since_then": {"broken": {"Ge–O": 5}, "made": {"Ge–O": 5}}, "neighbours_Å": "O 1.70, O 1.81, O 1.92, O 2.44, O 2.60, Ge 2.74", "guest's_Bader_charge_e": 2.23, "cell's_moment_μB": 0, "highest_filled_level": {"over_the_film's_valence_edge_eV": 1.15, "share_on_the_guest": 0.38}, "lowest_empty_level": {"over_the_film's_valence_edge_eV": 2.27, "share_on_the_guest": 0.56}, "film's_strain_energy_eV": 13.8, "atoms_within_3.6_Å_of_the_guest_xyz": "O 0.96 -1.28 0.56; O -1.79 0.22 0.11; O -0.15 -0.54 -1.83; O 1.86 0.81 -1.35; O -0.23 2.20 -1.35; Ge 1.43 2.31 -0.36; Ge -3.10 -1.02 0.27; O -2.40 -1.88 1.66"}, "hops": [{"top_eV": 1.49, "neighbours_at_the_top_Å": "O 1.79, O 1.81, O 1.89", "next_site_eV": 0.03, "neighbours_there_Å": "O 1.66, O 1.88, O 1.90, Ge 2.48", "guest_moves_Å": 0.9, "film's_largest_move_Å": 1.9, "lesser_sites_passed": 1}, {"top_eV": 3.02, "top_is": "the highest point of a pull or a band, as no saddle converged", "neighbours_at_the_top_Å": "O 1.66, O 1.89, O 1.90, O 1.98, O 2.32", "next_site_eV": 1.3, "neighbours_there_Å": "O 1.65, O 1.89, O 1.94, O 1.99, O 2.24", "guest_moves_Å": 0.8, "film's_largest_move_Å": 3.0, "lesser_sites_passed": 4}, {"top_eV": 4.42, "top_is": "the highest point of a pull or a band, as no saddle converged", "neighbours_at_the_top_Å": "O 1.70, O 1.81, O 1.92, O 2.44, O 2.60, Ge 2.74", "next_site_eV": 2.22, "neighbours_there_Å": "O 1.69, O 1.70, O 1.95, O 2.03, Ge 2.87", "guest_moves_Å": 3.3, "film's_largest_move_Å": 4.1, "lesser_sites_passed": 6}, {"top_eV": 3.84, "top_is": "the highest point of a pull or a band, as no saddle converged", "neighbours_at_the_top_Å": "O 1.69, O 1.70, O 2.05, O 2.10, Ge 3.18", "next_site_eV": 2.34, "neighbours_there_Å": "O 1.69, O 1.71, O 2.17, Ge 2.49", "guest_moves_Å": 0.7, "film's_largest_move_Å": 1.4, "lesser_sites_passed": 2}, {"top_eV": 3.42, "neighbours_at_the_top_Å": "O 1.70, O 1.71, Ge 2.48, O 2.68", "next_site_eV": 2.38, "neighbours_there_Å": "O 1.70, O 1.72, O 2.24, O 2.40, Ge 2.51, O 2.71", "guest_moves_Å": 2.6, "film's_largest_move_Å": 2.4}, {"top_eV": 3.97, "top_is": "the highest point of a pull or a band, as no saddle converged", "neighbours_at_the_top_Å": "O 1.67, O 1.67, O 2.02, O 2.69", "next_site_eV": 3.45, "neighbours_there_Å": "O 1.67, O 1.70, O 2.01, O 2.10", "guest_moves_Å": 9.1, "film's_largest_move_Å": 6.1, "lesser_sites_passed": 6}], "film's_bonds_changed_at_the_end": {"broken": {"Ge–O": 5}, "made": {"Ge–O": 5}}, "lasting_change_in_the_film_eV": 3.61}}, "cell 2": {"search": "603 pulls (269 of them drawing together atoms of the film that had lost a bond) and 20 bands met 466 sites and 16 converged saddles, in 32,012 force calls, of which the last 7,334 gained little or nothing.", "barrier_eV": {"r²SCAN": 3.99, "r²SCAN+rVV10": 3.93, "PBEsol": 3.95, "HSE06": 4.3, "DD-PBE0": 4.48}, "r²SCAN": {"lowest_site": {"film's_bonds_changed": {"broken": {"Ge–O": 4}, "made": {"Ge–O": 1}}, "neighbours_Å": "O 1.86, O 1.90, O 1.92, O 1.93, O 2.08, O 2.10", "guest's_Bader_charge_e": 2.62, "cell's_moment_μB": 2.0, "guest's_Hirshfeld_moment_μB": 1.41, "highest_filled_level": {"over_the_film's_valence_edge_eV": 1.47, "share_on_the_guest": 0.49}, "lowest_empty_level": {"over_the_film's_valence_edge_eV": 2.61, "share_on_the_guest": 0.53}, "film's_strain_energy_eV": 13.09, "atoms_within_3.6_Å_of_the_guest_xyz": "O 1.84 0.23 0.14; O 0.27 -1.85 -0.36; O -0.77 1.71 0.43; O 0.04 0.65 -1.82; O -2.00 -0.54 -0.09; O -0.55 -0.60 1.93; Ge -2.46 -1.02 1.73; Ge 1.01 -0.02 -3.11; Ge 2.99 -0.45 1.32; Ge 0.02 -2.72 -1.88; Ge -1.67 2.23 1.83; Ge -2.64 -1.35 -1.58; Ge 0.60 -1.33 3.10; O 1.70 2.34 2.08"}, "highest_top": {"distance_from_the_lowest_site_Å": 5.2, "film's_bonds_changed_since_then": {"broken": {"Ge–O": 5}, "made": {"Ge–O": 7}}, "neighbours_Å": "O 1.81, O 1.85, O 2.03, O 2.15, Ge 2.48", "guest's_Bader_charge_e": 2.1, "cell's_moment_μB": 2.0, "guest's_Hirshfeld_moment_μB": 1.47, "highest_filled_level": {"over_the_film's_valence_edge_eV": 0.98, "share_on_the_guest": 0.52}, "lowest_empty_level": {"over_the_film's_valence_edge_eV": 2.33, "share_on_the_guest": 0.53}, "film's_strain_energy_eV": 12.57, "atoms_within_3.6_Å_of_the_guest_xyz": "O 0.03 0.52 1.74; O 1.06 -1.19 -0.94; O -0.66 1.71 -0.87; O 1.74 1.27 0.00; Ge -2.33 0.13 -0.85; Ge 1.57 1.71 1.67; O -2.63 -0.25 2.01; O 0.37 0.65 -3.30; Ge 1.23 -2.34 -2.34; O -2.48 0.37 -2.57"}, "hops": [{"top_eV": 2.07, "top_is": "the highest point of a pull or a band, as no saddle converged", "neighbours_at_the_top_Å": "O 1.81, O 1.81, O 1.94, O 2.02, O 2.21", "next_site_eV": 0.3, "neighbours_there_Å": "O 1.82, O 1.84, O 1.85, O 1.96, O 2.05", "guest_moves_Å": 0.3, "film's_largest_move_Å": 2.2, "lesser_sites_passed": 1}, {"top_eV": 3.92, "neighbours_at_the_top_Å": "O 1.83, O 1.88, O 2.05, O 2.21, O 2.75", "next_site_eV": 1.3, "neighbours_there_Å": "O 1.83, O 1.84, O 1.89, O 2.19, Ge 2.56", "guest_moves_Å": 3.0, "film's_largest_move_Å": 2.2, "lesser_sites_passed": 1}, {"top_eV": 3.19, "neighbours_at_the_top_Å": "O 1.84, O 1.86, O 2.00, Ge 2.83", "next_site_eV": 1.7, "neighbours_there_Å": "O 1.84, O 1.89, O 1.90, O 2.01, O 2.40, Ge 2.56", "guest_moves_Å": 2.7, "film's_largest_move_Å": 1.7, "lesser_sites_passed": 2}, {"top_eV": 3.99, "top_is": "the highest point of a pull or a band, as no saddle converged", "neighbours_at_the_top_Å": "O 1.81, O 1.85, O 2.03, O 2.15, Ge 2.48", "next_site_eV": 0.29, "neighbours_there_Å": "O 1.81, O 1.85, O 1.89, O 2.35, Ge 2.48", "guest_moves_Å": 2.0, "film's_largest_move_Å": 1.9}, {"top_eV": 3.79, "neighbours_at_the_top_Å": "O 1.86, O 2.06, O 2.11, O 2.16, O 2.68", "next_site_eV": 1.11, "neighbours_there_Å": "O 1.66, O 1.90, O 1.98, O 1.99", "guest_moves_Å": 2.6, "film's_largest_move_Å": 2.8, "lesser_sites_passed": 13}, {"top_eV": 3.08, "top_is": "the highest point of a pull or a band, as no saddle converged", "neighbours_at_the_top_Å": "O 1.66, O 1.84, O 2.13, O 2.23, O 2.58", "next_site_eV": 2.19, "neighbours_there_Å": "O 1.66, O 1.89, O 2.27, Ge 2.53", "guest_moves_Å": 4.2, "film's_largest_move_Å": 5.2, "lesser_sites_passed": 1}], "film's_bonds_changed_at_the_end": {"broken": {"Ge–O": 8}, "made": {"Ge–O": 9}}, "lasting_change_in_the_film_eV": -1.76}}}, "doubts": ["Some of these results are doubtful; see the notes after them."], "notes_on_the_results": {"doubts": ["The highest top in cell 1 is the highest point of a pull or a band, as no saddle converged, so it's rough.", "In cell 1 the guest leaves the film damaged, so a lower way probably exists, which may be a collective one.", "The highest top in cell 2 is the highest point of a pull or a band, as no saddle converged, so it's rough."]}, "run_times": ["further relaxations at one charge, in r²SCAN at the searches' cutoff, in our DFT code, 2 runs (109 atoms): 147 to 242 s each on one H100.", "a stretch of the search for hops, in r²SCAN at the searches' cutoff, in our DFT code, 6 runs (109 atoms): 395 to 4,228 s each on one H100.", "searches for saddles and their ends with a learned potential, and not DFT, 4 runs (109 atoms): 740 to 843 s each on one shared H100.", "bands that could complete a lower chain, in r²SCAN at the searches' cutoff, in our DFT code (109 atoms): 58 s on one H100.", "single points in r²SCAN, with the search for lower states, in our DFT code, 8 runs (108 to 109 atoms): 134 to 3,913 s each on 8 vCPUs (AMD EPYC 9755).", "single points in r²SCAN, then r²SCAN+rVV10, then PBEsol, with the search for lower states, in our DFT code, 5 runs (109 atoms): 537 to 1,037 s each on 8 vCPUs (AMD EPYC 9755).", "single points in HSE06, then DD-PBE0, with the search for lower states, in our DFT code, 5 runs (109 atoms): 48 to 80 s each on one H100.", "relaxations of the film with the guest taken out, in r²SCAN at the searches' cutoff, in our DFT code, 2 runs (108 atoms): 647 to 965 s each on 4 vCPUs (AMD EPYC 9755)."]}